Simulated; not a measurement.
{"formula": "NbTeSe", "space_group": "R3m", "property": "Bader charges", "method": {"name": "r²SCAN+rVV10, with Bader's analysis of the density", "program": "our DFT code", "known_error": "In our tests on over 100 crystals, our DFT code's and VASP's mean charges of an element differed by 0.01 e in the median, and by about 0.3 e at most, in perchlorates, where our DFT code's match a calculation with all the electrons."}, "notes": ["A Bader charge is not an oxidation state: in a salt it's usually smaller, and in an alloy it also counts how the atoms share the space.", "Our own script averages the atoms' charges, and gives any maximum of the density on a bond between two like atoms of a non-metal or metalloid to those atoms.", "Electrons between the atoms, as in an electride, count as an atom's unless the density has a maximum there.", "The values leave out spin–orbit coupling.", "The remaining notes are on the crystal's structure and ground state.", "r²SCAN+rVV10 can give a metal moments that are too large, or that the real one lacks, and can choose the wrong order."], "caution": "The crystal's structure or ground state is in some doubt; see the notes after the results.", "values": {"mean_charges_e": {"Nb": 1.36, "Te": -0.54, "Se": -0.82}, "mean_basin_volumes_Å3": {"Nb": 15.0, "Te": 31.9, "Se": 27.6}}, "structure": {"cell": {"a": 3.586, "c": 20.068}, "sites": [["Nb", "3a", 0, 0, 0], ["Te", "3a", 0, 0, 0.4283], ["Se", "3a", 0, 0, 0.2548]], "relaxed_in": "r²SCAN+rVV10", "starting_structure": "a calculated one, made by putting other elements into a structure from the Materials Project or the Crystallography Open Database and relaxing it with the learned potential PET-OMat"}, "ground_state": {"method": "r²SCAN+rVV10", "program": "our DFT code", "energy_above_hull_meV_per_atom": 16, "magnetic_order": "ferromagnetic", "kind_of_order_is_decided_in_this_method": false}, "notes_on_the_results": {"notes": ["The remaining notes are on the crystal's structure and ground state.", "The magnetic order is undecided, since the lowest states are too close to rank with confidence."]}, "run_times": {"this_property": ["Our DFT code, r²SCAN+rVV10 single point with Bader charges (3 atoms, 3,200 k-points, spin-polarised): 35 s on 16 vCPUs (AMD EPYC)."]}}